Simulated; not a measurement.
{"formula": "Mg(SCN)2·4H2O", "space_group": "P2_1/c", "property": "orbital make-up of the electronic states", "method": {"name": "r²SCAN+rVV10, with Löwdin's projections of the states", "program": "our DFT code", "known_error": "In our tests on 61 crystals, our DFT code and VASP agreed within 0.05 eV on a centre and 1 point on a share nine times in ten, but another choice of orbitals often changes a share by 10 to 60% of itself, and typically moves a centre by 0.1 eV, or by 0.3 for an early metal's d and 0.7 for a metal's p."}, "notes": ["Our DFT code projects the states on free atoms' orbitals, made orthogonal by Löwdin's method, and our own script averages over energy, so counts and shares are approximate.", "A shell's centre is the mean energy of the middle 80% of its filled states, over all its element's atoms, and its marks are the means around their 10% and 90% points. Its count includes its share of the bonds, so a formally empty shell has one too.", "What a shell has below the lowest energy that is counted, as in the 2s bands of N, O and F, is left out, so its count can be short.", "Energies are from the valence-band top, and states are counted down to −12 eV. A shell may have gaps between its marks, so its centre is a mean and needn't be a level. Weight in a distant band can pull a mark far out, and the centre too.", "The shares of the highest filled and the lowest empty state are means over any states that are degenerate with them. Those within 0.3 eV can differ, since a flatter band nearby can outweigh that state.", "The remaining notes are on the crystal's structure and ground state.", "In a crystal of molecules, the gap in r²SCAN+rVV10 was typically 35 to 45% narrower than by G₀W₀ in our tests."], "caution": "Some of these results are doubtful; see the notes after them.", "values": {"filled_shells": {"N 2p": {"electrons_per_atom": 3.8, "centre_eV": -3.23, "lower_mark_eV": -5.6, "upper_mark_eV": -0.4}, "H 1s": {"electrons_per_atom": 0.4, "centre_eV": -7.83, "lower_mark_eV": -8.4, "upper_mark_eV": -4.5}, "C 2p": {"electrons_per_atom": 2.1, "centre_eV": -3.78, "lower_mark_eV": -4.7, "upper_mark_eV": -3.2}, "O 2p": {"electrons_per_atom": 5.1, "centre_eV": -5.09, "lower_mark_eV": -8.3, "upper_mark_eV": -2.4}, "S 3p": {"electrons_per_atom": 4.3, "centre_eV": -1.93, "lower_mark_eV": -5.9, "upper_mark_eV": -0.2}}, "shares_within_0.3_eV_of_the_valence_band_top_percent": {"S 3p": 68, "N 2p": 27, "O 2p": 3, "H 1s": 1, "the rest": 1}, "shares_within_0.3_eV_of_the_conduction_band_bottom_percent": {"H 1s": 37, "C 2p": 9, "N 2p": 6, "O 2p": 2, "S 3p": 1, "the rest": 45}, "shares_of_the_highest_filled_state_percent": {"S 3p": 70, "N 2p": 26, "O 2p": 2, "H 1s": 1, "the rest": 1}, "shares_of_the_lowest_empty_state_percent": {"H 1s": 41, "C 2p": 3, "N 2p": 2, "O 2p": 2, "the rest": 52}}, "structure": {"cell": {"a": 7.683, "b": 9.063, "c": 7.031, "beta": 112.07}, "sites": [["N", "4e", 0.1866, 0.176, 0.1071], ["H", "4e", 0.1168, 0.693, 0.825], ["H", "4e", 0.2058, 0.5385, 0.896], ["H", "4e", 0.243, 0.5611, 0.3266], ["H", "4e", 0.3198, 0.6273, 0.5429], ["Mg", "2a", 0, 0, 0], ["C", "4e", 0.2829, 0.2197, 0.6434], ["O", "4e", 0.1017, 0.5883, 0.7902], ["O", "4e", 0.2032, 0.619, 0.4213], ["S", "4e", 0.4169, 0.0736, 0.6876]], "relaxed_in": "r²SCAN+rVV10", "starting_structure": "a measured one from the Crystallography Open Database"}, "ground_state": {"method": "r²SCAN+rVV10", "program": "our DFT code", "energy_above_hull_meV_per_atom": 115, "magnetic_order": "none"}, "notes_on_the_results": {"notes": ["The rest of the states lies in shells that aren't named, such as most elements' outer s, or in no orbital, as between the atoms. At the conduction-band bottom it is so large that the named shells are a poor description. Most metals' empty p shells aren't projected on, so their neighbours' counts and shares take in part of that weight.", "The remaining notes are on the crystal's structure and ground state.", "Its volume ends 7% smaller and its cell's c ends 6% shorter than in the measured structure from which it began. The calculation leaves out thermal and zero-point expansion."]}, "run_times": {"this_property": ["Our DFT code, r²SCAN+rVV10 single point with density of states (38 atoms, 48 k-points, 432-point k-mesh for the density of states): 48 s on 16 vCPUs (AMD EPYC)."]}}